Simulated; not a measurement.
{"formula": "CaTiS3", "space_group": "P1", "property": "relaxed structure and formation energy", "method": {"name": "r²SCAN", "program": "dft", "known_error": "On compounds other than oxides and halides in our tests, it missed measured formation enthalpies by 0.06 eV per atom and volumes by 1.6% on average. Its competing phases and elements may have used any of our builds. Put on one zero, their energies agreed within 0.13 meV per atom in nine of ten, but about one magnetic run in fifty ended in another state."}, "notes": ["A learned potential took the relaxation's first steps, and DFT finished it. No distortion of lower symmetry was looked for, except any that an order of spins or orbitals brings, so the crystal may be unstable against one.", "The hull is built from a list of measured and predicted phases of these elements, in the same method. Most of those were relaxed by a learned potential and then loosely by DFT, which in a few left the potential's cell as it was.", "In our tests the cohesive energies of 22 transition metals missed by 0.4 eV per atom on average, and a compound carries its elements' errors in proportion.", "A label such as Ca1 counts that element's sites, in the structure's order.", "The formation energy is relative to fcc Ca, ω-Ti (lower in r²SCAN than its usual form) and orthorhombic S₈.", "The gap in r²SCAN is typically 20 to 30% too narrow, by our tests."], "values": {"formation_energy_eV_per_atom": -1.774, "energy_above_hull_meV_per_atom": 109, "cohesive_energy_eV_per_atom": 4.9, "band_gap_eV": 1.12, "gap_is_direct": false, "least_direct_gap_eV": 1.19, "density_g_per_cm3": 2.6, "volume_Å3_per_atom": 23.51, "magnetic_order": "none", "dimensions_of_bonding": 3, "is_polar": true, "nearest_neighbours_Å": {"Ti–S": 2.22, "Ca–S": 2.81}, "neighbours": {"Ca1": "7 S at 2.82 to 3.34 Å", "Ca2": "6 S at 2.81 to 2.93 Å", "Ti1": "6 S (5 at 2.24 to 2.48 and 1 at 2.83 Å) and 2 Ti at 3.04 and 3.08 Å [TiS₆ octahedron, uneven bonds, angles 80 to 100°]", "Ti2": "6 S (5 at 2.22 to 2.46 and 1 at 3.07 Å) and 2 Ti at 3.04 and 3.08 Å [TiS₆ octahedron, uneven bonds, angles 75 to 108°]", "S1, S2, S5 and S6": "2 Ti at 2.38 to 2.48 Å (77 to 79° apart) and 2 Ca at 2.81 to 2.88 Å", "S3": "2 Ti at 2.24 and 3.07 Å and 3 Ca (1 at 2.93, 1 at 3.02 and 1 at 3.34 Å)", "S4": "2 Ti at 2.22 and 2.83 Å and 2 Ca at 2.83 and 2.90 Å"}, "shortest_distances_of_other_pairs_Å": {"Ca–Ti": 3.52, "Ca–Ca": 3.93}, "lowest_mixture_of_other_formulas": [{"formula": "TiS2", "space_group": "P-3m1", "share_of_atoms": 0.6, "formation_energy_eV_per_atom": -1.498, "structure_is_from": "the Materials Project"}, {"formula": "CaS", "space_group": "Fm-3m", "share_of_atoms": 0.4, "formation_energy_eV_per_atom": -2.461, "structure_is_from": "the Materials Project"}], "energy_above_that_mixture_meV_per_atom": 109}, "structure": {"cell": {"a": 5.977, "b": 6.755, "c": 6.973, "alpha": 113.18, "beta": 102.94, "gamma": 103.67}, "sites": [["Ca", "1a", 0, 0, 0], ["Ca", "1a", 0.3971, 0.444, 0.6798], ["Ti", "1a", 0.1434, 0.8133, 0.5103], ["Ti", "1a", 0.6126, 0.7876, 0.4063], ["S", "1a", 0.218, 0.4807, 0.2909], ["S", "1a", 0.3698, 0.0132, 0.3547], ["S", "1a", 0.4632, 0.9309, 0.8197], ["S", "1a", 0.7425, 0.673, 0.1205], ["S", "1a", 0.8171, 0.5994, 0.583], ["S", "1a", 0.9767, 0.1229, 0.6493]], "relaxed_in": "r²SCAN", "before_relaxation": {"source": "a calculated one from the Alexandria database", "space_group": "P1", "cell": {"a": 5.981, "b": 6.794, "c": 6.99, "alpha": 112.67, "beta": 103.32, "gamma": 103.69}, "sites": [["Ca", "1a", 0, 0, 0], ["Ca", "1a", 0.4014, 0.4413, 0.6782], ["Ti", "1a", 0.1429, 0.8081, 0.5063], ["Ti", "1a", 0.6152, 0.7921, 0.4122], ["S", "1a", 0.2186, 0.48, 0.2889], ["S", "1a", 0.3708, 0.0138, 0.3527], ["S", "1a", 0.4731, 0.9257, 0.8118], ["S", "1a", 0.7438, 0.6766, 0.125], ["S", "1a", 0.8232, 0.6004, 0.5878], ["S", "1a", 0.9826, 0.1222, 0.6506]]}}, "notes_on_the_results": {"notes": ["Through its 7 S, Ca1 shares faces with 1 Ca and 2 Ti, edges with 1 Ca and 1 Ti, and corners with 4 Ca and 6 Ti. Through its 6 S, Ca2 shares faces with 1 Ca and 1 Ti, edges with 1 Ca and 2 Ti, and corners with 2 Ca (Ca–S–Ca 105 to 119°) and 5 Ti. Through its 6 S, Ti1 shares faces with 1 Ca and 2 Ti, edges with 3 Ca, and corners with 4 Ca. Through its 6 S, Ti2 shares faces with 2 Ca and 2 Ti, and corners with 7 Ca.", "Another structure of this formula, one built by analogy with a form of BaTiS₃, in space group P6_3/mmc, lies 148 meV per atom above the crystal.", "No lower state came from starting with parallel or opposed spins.", "The band gap is indirect, from a point near k = (0.05, 0.26, 0.29) to the zone-boundary point k = (0, 0, 0.5). At their nearest, the two edges' k-points lie 0.28 Å⁻¹ apart. The least direct gap lies at the zone-boundary point k = (0, 0, 0.5). Here k is in the reciprocal axes of the conventional cell."]}, "run_times": {"relaxation_and_ground_state": ["The learned potential PET-MAD, first guess at the structure, which DFT may not use (10 atoms): 9 s on 4 vCPUs (Intel Xeon).", "r²SCAN single point, 3 runs (10 atoms): from 8 s (36 k-points, light settings) to 21 s (48 k-points, spin-polarised) on 4 vCPUs (Intel Xeon), summing to 42 s.", "r²SCAN single point (10 atoms, 180 k-points): 12 s on 16 vCPUs (Intel Xeon).", "r²SCAN relaxation (10 atoms, 48 k-points, 8 steps): 17 s on 16 vCPUs (Intel Xeon).", "r²SCAN single point with band energies (10 atoms, 48 k-points, bands at 162 k-points): 15 s on 16 vCPUs (Intel Xeon).", "r²SCAN single point with band energies, 2 runs (10 atoms, 48 k-points): 12 s (bands at 15 k-points) and 13 s (bands at 22 k-points) on 4 vCPUs (Intel Xeon).", "Together these used 17 vCPU-minutes."]}}